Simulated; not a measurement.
{"formula": "SrCaF5", "space_group": "P4/mmm", "property": "plasma frequency and Fermi velocity", "method": {"name": "r²SCAN", "program": "The DFT code and BoltzTraP2 26.3.1", "known_error": "In our tests on 28 metals, its plasma frequencies missed the measured ones by 13% in the median and were mostly too high, most of all in the magnets Fe and FeSn, at 1.7 and 2.6 times the measured."}, "notes": ["BoltzTraP2 interpolated the bands from 540 irreducible k-points. The sums over the Fermi surface are at 300 K, without spin–orbit coupling. The plasma frequency is Drude's, unscreened. All electrons are taken to have one mean free path λ, which isn't calculated. Correlations that make electrons heavier are left out.", "These are the figures of the magnetic order that is given, and can change much with that order.", "The remaining notes are on the crystal's structure and ground state.", "r²SCAN can give a metal moments that are too large, or that the real one lacks, and can choose the wrong order."], "caution": "Some of these results are doubtful; see the notes after them.", "structure": {"cell": {"a": 3.925, "c": 5.961}, "sites": [["Sr", "1a", 0, 0, 0], ["Ca", "1d", 0.5, 0.5, 0.5], ["F", "1c", 0.5, 0.5, 0], ["F", "4i", 0, 0.5, 0.2773]], "relaxed_in": "r²SCAN", "starting_structure": "a calculated one from the Alexandria database"}, "values": {"plasma_frequency_eV": 0.5, "rms_fermi_velocity_1e5_m_per_s": 1.11, "resistivity_times_mean_free_path_1e-16_ohm_m2": 270, "lowest_plasma_frequency_eV": 0.48, "highest_plasma_frequency_eV": 0.51, "resistivity_times_mean_free_path_along_best_axis_1e-16_ohm_m2": 257, "resistivity_times_mean_free_path_along_worst_axis_1e-16_ohm_m2": 300, "spin_polarisation_of_current_percent": -100}, "ground_state": {"method": "r²SCAN", "program": "dft", "energy_above_hull_meV_per_atom": 88, "magnetic_order": "ferromagnetic", "kind_of_order_is_decided_in_this_method": false}, "notes_on_the_results": {"notes": ["The plasma frequency is 0.51 eV in the ab plane and 0.48 along c, with a root mean square of 0.50.", "The resistivity times λ is 257 × 10⁻¹⁶ Ω m² in the ab plane and 300 along c, with a harmonic mean of 270.", "The mean plasma frequency is 0.01 eV for the majority spin and 0.50 eV for the minority spin, which add in squares. In these sums the two spins have 0.00 and 0.10 states per eV and atom. With one relaxation time, the current's spin polarisation is 100%, in favour of the minority spin.", "In this method it has few carriers, whose number rests on a slight overlap of the bands, so these figures are only rough.", "The remaining notes are on the crystal's structure and ground state.", "The magnetic order is undecided, since the lowest states are too close to rank with confidence.", "The crystal's carriers and moments are those of holes in its anions' p bands. A functional without exact exchange spreads such holes too far, and so can a hybrid on the same symmetric structure. A real crystal would probably trap them, on single anions or in bonds between two, and not be a magnetic metal."]}, "run_times": {"this_property": ["r²SCAN single point with band energies, 5 runs (7 atoms, 972 k-points, spin-polarised): from 7 s (bands at 90 k-points) to 10 s (bands at 540 k-points) on 16 vCPUs (AMD EPYC), summing to 43 s.", "BoltzTraP2, band interpolation and Boltzmann transport, 3 runs (7 atoms): from 5 s (12 bands, 90 irreducible k-points) to 6 s (12 bands, 540 irreducible k-points) on 4 vCPUs (AMD EPYC), summing to 16 s.", "Together these used 13 vCPU-minutes."]}}